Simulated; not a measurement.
{"formula": "Ba2BeN2", "space_group": "I4/mmm", "property": "refractive index and optical absorption", "method": {"name": "r²SCAN by independent particles, moved to HSE06's gap, without excitons, local fields, phonons or spin–orbit coupling", "program": "dft", "known_error": "In our tests on 54 crystals with direct gaps over 1.2 eV, it missed the refractive index measured below the gap by 3% on average, while Abbe numbers were about a quarter too high, and absorption near the edge was often only half the measured."}, "notes": ["The onsets share the error of HSE06's gap. In our tests on 150 semiconductors to which it gave 1 to 4 eV, HSE06 missed the measured gap by 0.3 eV on average, and was up to about 1 eV too narrow in ionic ones.", "Coordinates of k are in the reciprocal axes of the conventional cell.", "The remaining notes are on the crystal's structure and ground state.", "The gap in r²SCAN is typically 20 to 30% too narrow, by our tests."], "values": {"refractive_index_at_long_wavelengths": 2.34, "electronic_permittivity": 5.45, "refractive_index_at_589_nm": 2.81, "refractive_index_at_589_nm_by_polarisation": {"across c": 2.54, "along c": 3.28}, "birefringence_at_long_wavelengths": 0.253, "birefringence_at_589_nm": 0.734, "abbe_number": null, "onset_of_direct_absorption_at_1_per_μm_eV": 2.03, "onset_above_band_gap_eV": 0.32, "onset_of_direct_absorption_at_10_per_μm_eV": 2.66, "direct_absorption_at_589_nm_per_μm": 5.1, "efficiency_of_an_ideal_solar_cell_0.5_μm_thick_by_direct_absorption_percent": 18.3}, "structure": {"cell": {"a": 4.104, "c": 12.141}, "sites": [["Ba", "4e", 0, 0, 0.3495], ["Be", "2a", 0, 0, 0], ["N", "4e", 0, 0, 0.1271]], "relaxed_in": "r²SCAN", "starting_structure": "a calculated one, made by putting other elements into a structure from the Materials Project or the Crystallography Open Database and relaxing it with the learned potential PET-OMat"}, "ground_state": {"method": "r²SCAN", "program": "dft", "energy_above_hull_meV_per_atom": 30, "magnetic_order": "none"}, "notes_on_the_results": {"notes": ["Every transition is moved up by 0.58 eV, which makes the least direct gap 1.71 eV, as in HSE06. That is also its band gap.", "The transition across r²SCAN's least direct gap, at the zone-boundary point k = (0.5, 0.5, 0), is forbidden or nearly so: its Kane energy 2|p|²/m is under 0.01 eV. No transition at that point up to 3.0 eV higher has a mean Kane energy of 1 eV.", "Direct absorption that is under 1 per μm, but can still matter in a thick piece, begins at the least direct gap of 1.71 eV.", "The polarisations' onsets lie close together: their spread, from where one reaches 1 per μm to where all do, is 0.03 eV.", "Up to 9 eV, the mean ε₂, smoothed by 0.1 eV, has peaks of 5.6 at 4.9 eV and 6.5 at 7.4 eV.", "Light of 589 nm lies above the direct gap, so the index there is the real part of a complex one, which we haven't tested and which can change fast with the wavelength. The mean index doesn't rise from 656 nm to 486, where it is 2.60 and 2.55, so it has no Abbe number.", "Sunlight (AM1.5G) offers 22.3 mA/cm² above the band gap of 1.71 eV, of which a film 500 nm thick on a mirror, with no reflection at its front, absorbs 14.2. With only the radiative loss of a perfect absorber with that gap, a film's efficiency would be 18.3%."]}, "run_times": {"this_property": ["HSE06 single point with band energies (5 atoms, 147 k-points, bands at 3 k-points): 9 s on 16 vCPUs (Intel Xeon).", "r²SCAN single point with independent-particle optics (5 atoms, 147 k-points, 47 bands, k·p interpolation between the k-points): 16 s on 4 vCPUs (Intel Xeon).", "r²SCAN single point with independent-particle optics (5 atoms, 147 k-points, 1 k-point for the optics, 18 empty bands): 6 s on 4 vCPUs (Intel Xeon).", "Together these used 3.9 vCPU-minutes."]}}